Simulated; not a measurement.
{"formula": "Ca2GeI6", "space_group": "P-31m", "property": "spin–orbit splittings at the band edges", "method": {"name": "r²SCAN with spin–orbit coupling", "program": "dft", "known_error": "In our tests on 11 semiconductors with no atom heavier than tellurium, r²SCAN's split-off energies were typically 5% under the measured ones (in Carrier and Wei, arXiv:cond-mat/0403409), while its gaps are usually too narrow, and its spin splittings have had only one test against measurement (Sakano et al., arXiv:1205.3005)."}, "notes": ["The bands, and so the gap, were made self-consistent with spin–orbit coupling, with no atom moved.", "The crystal has an inversion, which with time reversal keeps every level twofold, so no band's spins are split.", "The remaining notes are on the crystal's structure and ground state.", "The gap of a halide in r²SCAN+rVV10 is typically 25 to 35% too narrow, by our tests.", "With spin–orbit coupling a gap in r²SCAN+rVV10 is usually too narrow, so it needn't be nearer the real one than the gap without."], "values": {"r²SCAN_gap_without_the_coupling_eV": 3.3, "r²SCAN_gap_with_the_coupling_eV": 3.18, "valence_top_at": "A", "conduction_bottom_at": "A", "valence_spin_splitting_meV": 0, "valence_spin_splitting_coefficient_α_eV_Å": 0, "conduction_spin_splitting_meV": 0, "conduction_spin_splitting_coefficient_α_eV_Å": 0}, "structure": {"cell": {"a": 7.613, "c": 6.947}, "sites": [["Ca", "2c", "1/3", "2/3", 0], ["Ge", "1a", 0, 0, 0], ["I", "6k", 0.3231, 0, 0.2526]], "relaxed_in": "r²SCAN+rVV10", "starting_structure": "a calculated one from the Alexandria database"}, "ground_state": {"method": "r²SCAN+rVV10", "program": "dft", "energy_above_hull_meV_per_atom": 4, "magnetic_order": "none"}, "notes_on_the_results": {"notes": ["Without the coupling, neither edge is a threefold level that lies clear of the other bands, so no split-off energy is given."]}, "run_times": {"this_property": ["r²SCAN single point, 2 runs (9 atoms): 6 s (36 k-points) and 18 s (150 k-points) on 4 vCPUs (AMD EPYC).", "r²SCAN single point with band energies, 2 runs (9 atoms, 36 k-points): 10 s (bands at 15 k-points) and 17 s (bands at 38 k-points) on 4 vCPUs (AMD EPYC).", "r²SCAN+SOC single point with band energies (9 atoms, 36 k-points, with a search for the band edges over many further k-points): 14 s on 16 vCPUs (AMD EPYC).", "Together these used 7.1 vCPU-minutes."]}}